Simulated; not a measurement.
{"formula": "SrAu2Zn3", "space_group": "C2/m", "property": "plasma frequency and Fermi velocity", "method": {"name": "r²SCAN", "program": "The DFT code and BoltzTraP2 26.3.1", "known_error": "In our tests on 28 metals, its plasma frequencies missed the measured ones by 13% in the median and were mostly too high, most of all in the magnets Fe and FeSn, at 1.7 and 2.6 times the measured."}, "notes": ["BoltzTraP2 interpolated the bands from 5561 irreducible k-points. The sums over the Fermi surface are at 300 K, without spin–orbit coupling. The plasma frequency is Drude's, unscreened. All electrons are taken to have one mean free path λ, which isn't calculated. Correlations that make electrons heavier are left out."], "caution": "The crystal's structure or ground state is in some doubt; see the notes after the results.", "values": {"plasma_frequency_eV": 4.54, "rms_fermi_velocity_1e5_m_per_s": 7.32, "resistivity_times_mean_free_path_1e-16_ohm_m2": 18.9, "lowest_plasma_frequency_eV": 2.86, "highest_plasma_frequency_eV": 5.59, "resistivity_times_mean_free_path_along_best_axis_1e-16_ohm_m2": 13.0, "resistivity_times_mean_free_path_along_worst_axis_1e-16_ohm_m2": 41.3}, "structure": {"cell": {"a": 15.658, "b": 4.376, "c": 8.026, "beta": 116.08}, "sites": [["Sr", "4i", 0.1505, 0, 0.0799], ["Au", "4i", 0.1823, 0, 0.6583], ["Au", "4i", 0.4822, 0, 0.8176], ["Zn", "4i", 0.0152, 0, 0.3546], ["Zn", "4i", 0.3122, 0, 0.542], ["Zn", "4i", 0.4051, 0, 0.3376]], "relaxed_in": "r²SCAN", "starting_structure": "a calculated one from the Alexandria database"}, "ground_state": {"method": "r²SCAN", "program": "dft", "energy_above_hull_meV_per_atom": 41, "magnetic_order": "none"}, "notes_on_the_results": {"notes": ["The plasma frequency is 5.59 eV along b, 4.74 at 3° from a and 2.86 at 3° from the normal to the ab plane, with a root mean square of 4.54. On their own k-mesh, these sums have 0.30 states per eV and atom at the Fermi level.", "The resistivity times λ is 13.0 × 10⁻¹⁶ Ω m² along b, 17.3 along a and 41.3 normal to the ab plane, with a harmonic mean of 18.9.", "The remaining notes are on the crystal's structure and ground state.", "Another structure of this formula, one from Alexandria in space group P6/mmm, lies 9 meV per atom below the crystal."]}, "run_times": {"this_property": ["r²SCAN single point with band energies, 14 runs (12 atoms, 200 k-points): from 21 s (bands at 95 k-points) to 83 s (bands at 985 k-points) on 16 vCPUs (Intel Xeon), summing to 12 min.", "BoltzTraP2, band interpolation and Boltzmann transport, 4 runs (12 atoms, 7 bands): from 5 s (95 irreducible k-points) to 20 s (1,969 irreducible k-points) on 4 vCPUs (Intel Xeon), summing to 41 s.", "BoltzTraP2, band interpolation and Boltzmann transport (12 atoms, 7 bands, 5,561 irreducible k-points): 77 s on 32 vCPUs (Intel Xeon).", "Together these used 3.8 vCPU-hours."]}}